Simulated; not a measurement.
{"formula": "LiScAs2O7", "space_group": "C2", "property": "second-order optical susceptibility", "method": {"name": "r²SCAN perturbation theory to third order, for the electrons at low frequency with the ions held", "program": "The DFT code, with our own scripts for the figures over directions", "known_error": "In our tests on 17 crystals with gaps over 1.5 eV in r²SCAN, a main entry was typically 15% from the one measured with infrared light and at worst 3 times it, in NaNO₂, and small entries were far rougher."}, "notes": ["The response has local fields but no excitons, and keeps r²SCAN's own gap, which is about 4.6 eV on its k-mesh, though a mesh can miss the band edges.", "d is half of χ⁽²⁾, in Voigt's notation with x along a, y along b and z normal to both. Symmetry, and Kleinman's at low frequency, gives the entries that aren't listed, and all change sign in the inverted crystal.", "A powder's d is Kurtz and Perry's root mean square over orientations, which ignores phase matching. The largest d is a size, without its sign.", "Miller's ratio is the powder's d over the cube of the mean linear susceptibility.", "The remaining notes are on the crystal's structure and ground state.", "The gap in r²SCAN is typically 20 to 30% too narrow, by our tests."], "caution": "Some of these results are doubtful; see the notes after them.", "structure": {"cell": {"a": 6.794, "b": 8.557, "c": 4.857, "beta": 103.97}, "sites": [["Li", "2a", 0, 0, 0], ["Sc", "2a", 0, 0.3798, 0], ["As", "4c", 0.2161, 0.7141, 0.409], ["O", "2b", 0, 0.7861, 0.5], ["O", "4c", 0.1116, 0.1957, 0.2814], ["O", "4c", 0.1755, 0.5415, 0.2506], ["O", "4c", 0.2475, 0.857, 0.1872]], "relaxed_in": "r²SCAN", "starting_structure": "a calculated one from the Materials Project"}, "values": {"powder_d_pm_per_V": 0.95, "largest_d_with_pump_and_harmonic_polarised_alike_pm_per_V": 1.6, "light_polarised_for_that_d": "along b", "d_pm_per_V": {"d22": 1.6, "d14": 0.7, "d23": -0.52, "d16": 0.31}, "refractive_indices_for_light_polarised": {"along b": 1.782, "at θ = 67° from z and φ = 0° from x": 1.791, "at θ = 23° from z and φ = 180° from x": 1.802}, "miller_ratio_pm_per_V": 0.088}, "ground_state": {"method": "r²SCAN", "program": "dft", "energy_above_hull_meV_per_atom": 0, "magnetic_order": "none"}, "notes_on_the_results": {"notes": ["A vibration at Γ is imaginary, at 44i cm⁻¹, so in r²SCAN the crystal would distort, unless zero-point motion or heat holds it. The values are for the structure as it stands."]}, "run_times": {"this_property": ["r²SCAN DFPT Raman tensors and χ⁽²⁾ with their ground state (11 atoms, 36 k-points, 80-point k-mesh for the density and further k-points of its own for the field's response): 34 s on 16 vCPUs (AMD EPYC)."]}}